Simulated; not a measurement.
{"subject": "Diffusion of one W adatom on Ru(0001) with Au in a quarter of its top layer", "series": ["Adatoms on Ru(0001) with Au in a quarter of its top layer, in which the adatom changes", "W adatoms on Ru(0001), with a solute in a quarter of its top layer, in which the solute changes"], "substrate": "The cell has Au₄Ru₆₀ and one adatom, in 10.79 × 10.79 Å at 60°, and is 21.9 Å high. It was cut from the hcp crystal (a = 2.697 Å in r²SCAN+rVV10, and r²SCAN+rVV10's c/a of 1.577), with close-packed rows along x, and its lowest 32 atoms are held. The added element's arrangement is a chosen model, p(2×2), and wasn't compared with others, such as mixed, clustered or misfitted ones. The clean slab was relaxed in each semilocal method, also from one random shake, which found nothing lower by over 0.02 eV. No other reconstruction was tried, whatever the real face does.", "method": {"r²SCAN+rVV10": "Plane-wave PAW in the DFT code, with a cutoff of 450 eV (the middle of a smooth one), 3 × 3 k-points centred on Γ, Gaussian smearing of 0.15 eV extrapolated to zero, and a dipole correction. Spin is collinear, with a free moment. Each site and saddle is converged to 0.03 eV/Å on DFT's own forces, and each saddle's DFT curvature along its path is negative or nearly zero, unless a doubt says otherwise. Forces had an SCF tolerance of 1e-6 eV an atom, which is looser than the default. Each energy had the default, and the program's search for lower electronic states. In a magnetic slab that search keeps the order of the slab's moments.", "PBEsol": "Converged in the same way at its own lattice constant (-0.2%), with a cutoff of 420 eV. Its points began at r²SCAN+rVV10's, and it had no search of its own for other sites or paths.", "RPBE": "Converged in the same way at its own lattice constant (+1.4%), with a cutoff of 420 eV. Its points began at r²SCAN+rVV10's, and it had no search of its own for other sites or paths.", "search": "The learned potential PET-MAD-S v1.6.0 and then PET-OMAD-S v1.0.0, corrected to this case's 28 r²SCAN+rVV10 points, proposed the structures. From 9 unlike places it found 2 sites and traced 1 path between sites, and 1 exchange with one surface atom, of which DFT followed the lowest if it came within about 0.6 eV of the hops. Every energy here is DFT's, but which sites a saddle joins, and the stability of each point in other directions, rest on that corrected potential.", "left_out": "The energies have no zero-point or thermal part, and no spin–orbit coupling. The cell is neutral, and the surface has no defects but those named."}, "known_errors": ["No measurement on a strained, capped, alloyed or partly covered metal was compared. Against 87 measured barriers on flat faces, mostly of metals, r²SCAN+rVV10's median error is 26% (0.08 eV), more often too high than too low, which misses our mark of 20%. Between cases that share an adatom or a substrate and differ by over 0.1 eV, it has the right order in 169 of 186 pairs, with a mean error of 47% of the mean difference. The measurements have errors too, and those of different laboratories sometimes differ severalfold. On the 67 that all three have, the median errors are 25% in r²SCAN+rVV10, 26% in PBEsol and 19% in RPBE.", "Against 26 measured adsorption energies of metal atoms, nearly all on metals, r²SCAN+rVV10's median error is 26% (0.53 eV; always guessing the measured median gives 15%), and it binds too strongly in 21. That misses our mark of 10%.", "A harder search from other starts, begun on another potential, was made for 24 random cases of this sort. It changed none of 31 barriers by over 0.03 eV, and 2 more had a value in only one of the searches. Rearranged structures are only met by chance, and it met one over 0.1 eV below the usual search's lowest in 1 of those cases. In one its lowest site was 1.6 eV (20%) higher.", "In 15 random cases on flat metals, two more layers with a finer k-mesh and more vacuum changed barriers by a mean of 0.01 eV (2% of their mean size) and at most 0.03 eV, and adsorption energies by a mean of 0.04 eV (1% or less of their mean size) and at most 0.14 eV. In 1 case the larger cell gave no barrier. In one more the two cells' lowest sites were unlike structures, 2.8 eV apart.", "In 11 random cases on flat metals, a wider cell changed barriers by a mean of 0.01 eV (3% of their mean size) and at most 0.07 eV, and adsorption energies by a mean of 0.04 eV (1% of their mean size) and at most 0.11 eV. In one more the two cells' lowest sites were unlike structures, 1.1 eV apart."], "meanings": "An adsorption energy is from the clean slab and the free atom, and is negative where the atom binds. A barrier for hopping is the highest saddle on the lowest route that was found from the adatom's lowest site to a copy of it, less that site's energy. A structure counts as rearranged, and not as a site, if an atom of the slab has left its place, or if the adatom lies over 2 Å below where it would touch the slab from above (by covalent radii). In an exchange the adatom takes a surface atom's place, and that atom becomes the adatom. Its barrier also counts from the lowest site.", "doubts": ["Some of these results are doubtful; see the notes after them."], "energies_eV": {"barrier for hopping, in the easiest direction": {"r²SCAN+rVV10": 2.173, "PBEsol": 2.079, "RPBE": 2.029}, "barrier for exchange with a surface atom": {"r²SCAN+rVV10": 2.257, "PBEsol": 2.428, "RPBE": 1.889}, "adsorption energy": {"r²SCAN+rVV10": -6.921, "PBEsol": -7.749, "RPBE": -6.406}, "energy after an exchange, from the adatom's lowest site": {"r²SCAN+rVV10": -1.391}}, "agreement_between_methods": ["The barrier for hopping spans 0.144 eV among these 3 methods, or 7% of their mean size.", "The adsorption energy spans 1.343 eV among these 3 methods, or 19% of their mean size.", "Of the easiest hop and exchange, the easiest hop is lower in r²SCAN+rVV10 and PBEsol, while exchange is lower in RPBE.", "They agree on the sign of each energy that more than one of them gives."], "rates_per_second": {"about": "At 25, 100, 250 and 400 °C, for crossing one copy of that saddle from the site that its barrier counts from, by transition-state theory with no tunnelling or recrossing. Every method takes r²SCAN+rVV10's prefactors, which treat the adatom alone, on a held slab, as a quantum harmonic oscillator. The prefactors haven't been checked against measurements, and an error of 0.1 eV in a barrier changes a rate 49-fold at 25 °C and 5.6-fold at 400 °C.", "hopping, in the easiest direction": {"prefactor": "2.4e12, 2.4e12, 2.4e12, 2.4e12 (from vibrations of 3.1, 3.1 and 5.8 THz at the site, and 4.0 and 6.0 THz across the saddle)", "r²SCAN+rVV10": "4.4e-25, 1.1e-17, 2.8e-9, 1.3e-4", "PBEsol": "1.7e-23, 2.0e-16, 2.2e-8, 6.5e-4", "RPBE": "1.2e-22, 9.4e-16, 6.7e-8, 1.5e-3", "fastest_over_slowest": "2.7e2, 88, 24, 12"}, "exchange with a surface atom": {"prefactor": "2.4e12, 2.4e12, 2.4e12, 2.4e12 (assumed to be that for hopping in the easiest direction, so these rates may be tenfold off or more)", "r²SCAN+rVV10": "1.7e-26, 7.8e-19, 4.3e-10, 3.0e-5", "PBEsol": "2.2e-29, 3.8e-21, 9.7e-12, 1.6e-6", "RPBE": "2.8e-20, 7.3e-14, 1.5e-6, 1.7e-2", "fastest_over_slowest": "1.3e9, 1.9e7, 1.6e5, 1.1e4"}}, "routes_in_r²SCAN+rVV10": {"barrier for hopping, in the easiest direction": "Routes of this height span the whole plane. On the corrected potential one of them has 2 moves, of 3.1 and 3.1 Å, and advances by (-2.7, 4.7) Å.", "barrier for exchange with a surface atom": "On the corrected potential the Au atom that is pushed out ends 5.4 Å from where the adatom was."}, "sites_and_saddles_in_r²SCAN+rVV10": {"lowest site": {"place": "an hcp hollow (above an atom of the second layer)", "nearest_neighbours_A": "3 Ru at 2.33", "height_over_the_clean_slab's_outermost_atom_A": 1.36, "most_displaced_atom_of_the_slab": "Ru, by 0.17 Å", "adatom's_Bader_charge_e": 0.59, "adatom's_Hirshfeld_moment_muB": 0.0, "change_in_the_work_function_eV": -0.62, "atoms_around_the_adatom_A": "W 0.00 0.00 0.00; Ru 1.48 -0.85 -1.58; Ru -1.48 -0.85 -1.58; Ru 0.00 1.71 -1.58; Au 2.72 1.57 -1.30; Au 0.00 -3.14 -1.30; Au -2.72 1.57 -1.30; Ru 0.00 0.00 -3.74"}, "saddle of the hop": {"energy_over_the_lowest_site_eV": 2.173, "place": "0.4 Å from a bridge", "nearest_neighbours_A": "1 Ru at 2.15, 1 Au at 2.48", "height_over_the_clean_slab's_outermost_atom_A": 1.49, "most_displaced_atom_of_the_slab": "Au, by 0.23 Å", "adatom's_Bader_charge_e": 0.6, "adatom's_Hirshfeld_moment_muB": 0.0, "cell's_moment_muB": 0.4, "change_in_the_work_function_eV": -0.74, "adatom's_rough_share_of_the_motion_along_the_path": 0.83, "atoms_around_the_adatom_A": "W 0.00 0.00 0.00; Ru 0.62 1.00 -1.79; Au -0.93 -1.73 -1.52; Ru -2.09 0.71 -1.60; Ru 1.80 -1.52 -1.64; Ru -0.81 3.19 -1.77; Ru 3.25 0.84 -1.77; Au 1.91 3.19 -1.43; Ru 0.53 -0.77 -3.88"}, "saddle of the exchange": {"energy_over_the_lowest_site_eV": 2.257, "nearest_neighbours_A": "2 Ru at 2.24, 1 Au at 2.55", "height_over_the_clean_slab's_outermost_atom_A": 1.32, "most_displaced_atom_of_the_slab": "Au, by 1.80 Å, with its neighbours 1 W at 2.55, 2 Ru at 2.66 Å", "adatom's_Bader_charge_e": 0.74, "adatom's_Hirshfeld_moment_muB": -0.75, "cell's_moment_muB": 2.54, "change_in_the_work_function_eV": -0.32, "adatom's_rough_share_of_the_motion_along_the_path": 0.46, "atoms_around_the_adatom_A": "W 0.00 0.00 0.00; Ru 1.46 0.71 -1.54; Ru -1.46 0.71 -1.54; Au 0.00 -2.54 0.22; Ru 0.00 3.09 -1.59; Ru 2.62 -1.66 -1.60; Ru -2.62 -1.66 -1.60; Ru 0.00 1.49 -3.70; Ru 1.32 -0.84 -3.68; Ru -1.32 -0.84 -3.68"}, "end of the exchange": {"energy_over_the_lowest_site_eV": -1.391, "nearest_neighbours_A": "3 Ru at 2.59, 4 Ru at 2.67, 2 Ru at 2.68", "height_over_the_clean_slab's_outermost_atom_A": -0.27, "most_displaced_atom_of_the_slab": "Au, by 3.63 Å, with its neighbours 2 Ru at 2.67, 1 Ru at 2.70 Å", "place": "in the place of the atom that it pushed out", "adatom's_Bader_charge_e": 0.81, "adatom's_Hirshfeld_moment_muB": 0.0, "change_in_the_work_function_eV": -0.29, "atoms_around_the_adatom_A": "W 0.00 0.00 0.00; Ru 1.34 0.78 -2.07; Ru -1.33 0.78 -2.08; Ru 0.01 -1.54 -2.08; Ru 1.32 2.32 -0.01; Ru 2.67 -0.02 -0.01; Ru 1.36 -2.30 -0.02; Ru -1.32 2.33 -0.02; Ru -2.68 0.01 -0.01; Ru -1.34 -2.33 -0.01; Ru 0.00 3.12 -2.07; Ru 2.70 -1.56 -2.07; Ru -2.70 -1.56 -2.09; Au -2.67 -1.54 2.17"}, "other site 1": {"energy_over_the_lowest_site_eV": 0.404, "place": "an fcc hollow (above no atom of the second layer)", "nearest_neighbours_A": "3 Ru at 2.32", "height_over_the_clean_slab's_outermost_atom_A": 1.41, "most_displaced_atom_of_the_slab": "Ru, by 0.20 Å", "adatom's_Bader_charge_e": 0.6, "adatom's_Hirshfeld_moment_muB": 0.0, "change_in_the_work_function_eV": -0.59, "atoms_around_the_adatom_A": "W 0.00 0.00 0.00; Ru -1.48 0.85 -1.57; Ru 0.00 -1.70 -1.57; Ru 1.48 0.85 -1.57; Au 0.00 3.14 -1.36; Au -2.72 -1.57 -1.36; Au 2.72 -1.57 -1.36; Ru -1.35 -0.78 -3.80; Ru 0.00 1.56 -3.80; Ru 1.35 -0.78 -3.80"}}, "clean_surface": {"work_function_eV": {"r²SCAN+rVV10": 5.2, "PBEsol": 5.24, "RPBE": 4.93}, "top_layer's_d_band_centre_from_the_Fermi_level_eV": {"r²SCAN+rVV10": {"Au": -4.36, "Ru": -1.57}}, "largest_Hirshfeld_moment_of_an_atom_muB": {"r²SCAN+rVV10": 0.24, "PBEsol": 0.0, "RPBE": 0.0}}, "free_atom": {"moment_muB": {"r²SCAN+rVV10": 6.0, "PBEsol": 6.0, "RPBE": 6.0}, "note": "Each is that method's lowest state, while the real atom has 4 unpaired electrons (by ASE's table)."}, "notes_on_the_results": {"doubts": ["For the saddle of the exchange, the program warned in r²SCAN+rVV10 that it couldn't confirm the electronic state as the lowest.", "The clean slab is magnetic in r²SCAN+rVV10 (up to 0.24 μB on an atom), but not in PBEsol and RPBE. That magnetism may be an error of the functional, which its values then carry."]}, "run_times": ["r²SCAN+rVV10 relaxation of a bulk metal in the DFT code (2 atoms): 12 s on 8 vCPUs (AMD EPYC).", "r²SCAN+rVV10 relaxation of a clean slab (64 atoms): 1,665 s on 16 vCPUs (AMD EPYC).", "search for sites and paths on the learned potential PET-MAD-S v1.6.0 (65 atoms): 232 s on 8 vCPUs (Intel Xeon).", "r²SCAN+rVV10 single points that steer the search in the DFT code, 7 runs (65 atoms): 19 to 37 s each on one H100.", "search for sites and paths on the learned potential PET-OMAD-S v1.0.0, corrected to the DFT points so far, 3 runs (65 atoms): 107 to 138 s each on 8 vCPUs (Intel Xeon).", "r²SCAN+rVV10 points that settle a minimum, and its search for lower states, in the DFT code, 3 runs (65 atoms): 54 to 69 s each on one H100.", "r²SCAN+rVV10 points that settle a saddle, and its search for lower states, in the DFT code, 2 runs (65 atoms): 115 to 124 s each on one H100.", "r²SCAN+rVV10 single point of a clean slab, with the search for lower states, in the DFT code (64 atoms): 3,186 s on 16 vCPUs (Intel Xeon).", "r²SCAN+rVV10 states of a free atom in the DFT code (1 atoms): 31 s on 8 vCPUs (AMD EPYC).", "r²SCAN+rVV10 single points for the adatom's vibrations in the DFT code, 2 runs (65 atoms): 21 to 37 s each on one H100.", "PBEsol relaxation of a bulk metal in the DFT code (2 atoms): 8 s on 8 vCPUs (AMD EPYC).", "PBEsol relaxation of a clean slab, 2 runs (64 atoms): 29 to 307 s each on 16 vCPUs (AMD EPYC).", "PBEsol single point of a clean slab, with the search for lower states, in the DFT code (64 atoms): 246 s on 16 vCPUs (Intel Xeon).", "PBEsol states of a free atom in the DFT code (1 atoms): 13 s on 8 vCPUs (AMD EPYC).", "PBEsol points that settle a minimum, and its search for lower states, in the DFT code (65 atoms): 29 s on one H100.", "PBEsol points that settle a saddle, and its search for lower states, in the DFT code, 2 runs (65 atoms): 36 to 79 s each on one H100.", "RPBE relaxation of a bulk metal in the DFT code (2 atoms): 8 s on 8 vCPUs (AMD EPYC).", "RPBE relaxation of a clean slab, 2 runs (64 atoms): 36 to 311 s each on 16 vCPUs (AMD EPYC).", "RPBE single point of a clean slab, with the search for lower states, in the DFT code (64 atoms): 214 s on 16 vCPUs (AMD EPYC).", "RPBE states of a free atom in the DFT code (1 atoms): 13 s on 8 vCPUs (AMD EPYC).", "RPBE points that settle a minimum, and its search for lower states, in the DFT code (65 atoms): 34 s on one H100.", "RPBE points that settle a saddle, and its search for lower states, in the DFT code, 2 runs (65 atoms): 41 to 44 s each on one H100."]}